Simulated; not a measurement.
{"material": "A free film of antipolar orthorhombic (Pbca) ZrO2 with (001) faces, 8 layers of cations thick, at its crystal's own lattice, bare", "series": ["A free film of ZrO2 with faces that come from the fluorite cube's {100}, 8 layers of cations thick, at its crystal's own lattice, bare. What changes is the phase and its face.", "A free film of antipolar orthorhombic (Pbca) ZrO2 with (001) faces, at its crystal's own lattice, bare. What changes is the thickness.", "A free film of a compound in the phase antipolar orthorhombic (Pbca) with (001) faces, 8 layers of cations thick, at its crystal's own lattice, bare. What changes is the compound."], "method": "Plane-wave PAW DFT in VASP 6.6.1, with static nuclei and a 600 eV cutoff, on a neutral periodic film of Zr32O64 with 14 Å of vacuum and a dipole correction. It was cut from the crystal's r²SCAN+rVV10 structure (indexed on a cell of 10.068, 5.263 and 5.085 Å at 90.0°, 90.0° and 90.0°), with a face of 5.263 × 10.068 Å at 90.0°. Energies are on a 2×1 k-mesh that is shifted off Γ. Levels are on a 2×2 one with Γ, which can miss a band's edge, and so are HSE06's energies, as differences from r²SCAN+rVV10's. One-shot HSE06 is HSE06's energy and levels on r²SCAN+rVV10's orbitals, without self-consistency. There is no vibrational energy, substrate or electrode. The learned potential PET-MAD, with an electrostatic term of ours, relaxed 1774 arrangements of a face on 5 cuts of the crystal, with the inside held, and then 85 whole films. It also relaxed 14 starts made from the forms that like films take at another thickness or strain, in a smaller cell or in a like compound. With steps from PET-MAD, r²SCAN+rVV10 relaxed 5 structures, and this is the lowest that keeps the phase. The others ended +0.09, +0.34, +0.58 and +0.63 eV from it. No larger cell was searched, and no other phase unless this film or a like one fell into it. Every atom was free, with no symmetry. The other functionals' values are single points on that structure and on its crystal's. By our own marks, a film keeps its phase if at most a twentieth of its middle layers' bonds break, as few are new, and as vectors they lie within 0.35 Å of the crystal's on average. A bond that moves by over 1.2 Å counts as broken.", "known_errors": ["r²SCAN+rVV10's bare surface energies, as means over Wulff shapes, against 17 measured on oxides, nearly all by calorimetry on powders: 28% off on average (our mark is 25%), and 7 are too large in size; the changes between them are 79% off (mark 50%), and 37 of 49 go the right way. This missed our marks. The measurements disagree too: monoclinic ZrO2 has 3.45 J/m² by its heat of solution (Radha et al., 2009), and 1.93 by that of adsorbing water (Drazin and Castro, 2015).", "r²SCAN+rVV10's shifts of the outer atoms, against 18 from diffraction on TiO2, Al2O3, MgO and ZnO: 64% off on average (our mark is 40%), and 12 are too large in size; 16 of 18 have the right sign. This missed our marks.", "The crystals' ionisation energies in HSE06, one-shot or self-consistent, against 9 from photoemission on oxides and GaN: 7% off on average (our mark is 10%), and 3 are too large in size; the changes between them are 71% off (mark 50%), and 24 of 27 go the right way. This missed our marks.", "A search with twice the effort, from another seed, found a lower form, by over 0.02 J/m², in 0 of 40 bare films that keep their phase. The largest gain was 0.00 J/m², or 0% of their mean surface energy.", "The records give the forms so found, but a film with no such start may have missed as much.", "In PBEsol, Quantum ESPRESSO's energies for each area differ from VASP's by 1.1% on average, in 82 of our bare films.", "On average over the 319 of our bare ZrO2 films that had both, one-shot HSE06 differs from self-consistent HSE06 by 0.2% in the energy for each area, +0.05 eV (+0.6%) in the ionisation energy and +0.12 eV (+2.4%) in the gap."], "doubts": ["It was cut through a plane of cations, which left at least one face grooved or stepped, with its outer plane only partly filled. Its layers here are equal groups of cations in order of their heights as cut, and one may span two planes."], "thickness_at_the_crystal's_density_nm": 2.03, "r²SCAN+rVV10_phase": "Of the 156 bonds that its middle has as cut, it has broken 0, and it has made 0 new. As vectors they lie 0.05 Å from the crystal's. The coordination there is 6.8. So it keeps its phase.", "energies": {"about": "The film's energy over that of its crystal, for the area of its two faces, so it's their mean.", "surface_energy_J_per_m2": {"r²SCAN+rVV10": 1.972, "r²SCAN": 1.706, "PBEsol": 1.566, "LDA": 1.817, "one-shot HSE06": 1.574, "spread_as_percent_of_the_main_value": 21}, "the_compound's_usual_phase": "monoclinic (P2₁/c)", "the_film's_energy_over_that_phase's_crystal_meV_per_cation": {"r²SCAN+rVV10": 428.6, "r²SCAN": 392.3, "PBEsol": 364.8, "LDA": 402.0, "one-shot HSE06": 379.8}, "its_own_crystal's_part_of_that_meV_per_cation": {"r²SCAN+rVV10": 21.0, "r²SCAN": 39.8, "PBEsol": 41.0, "LDA": 26.4, "one-shot HSE06": 54.5}}, "r²SCAN+rVV10_stress": {"about": "The film's stress beyond its crystal's, as the mean of its two faces. It's positive where a face would shrink, and x is along the cell's first axis.", "surface_stress_N_per_m": {"xx": -0.98, "yy": 1.35, "xy": -0.01}}, "levels_eV": {"the_top's_vacuum_over_the_bottom's": {"r²SCAN+rVV10": 0.0, "r²SCAN": 0.0, "PBEsol": 0.0, "LDA": 0.0}, "about_the_edges": "Against the vacuum beside each face. The film's own edges are its last filled and first empty levels, wherever in the film they lie. The crystal's edges are those of the bulk, placed by the mean potential at the middle layers' cations, so they leave out surface states and confinement.", "the_film's_own_edges": {"r²SCAN+rVV10": {"top": {"ionisation_energy": 7.11, "electron_affinity": 3.36}, "bottom": {"ionisation_energy": 7.11, "electron_affinity": 3.36}, "gap": 3.75}, "one-shot HSE06": {"top": {"ionisation_energy": 7.86, "electron_affinity": 2.93}, "bottom": {"ionisation_energy": 7.86, "electron_affinity": 2.93}, "gap": 4.93}}, "the_crystal's_edges": {"r²SCAN+rVV10": {"top": {"ionisation_energy": 7.7, "electron_affinity": 3.34}, "bottom": {"ionisation_energy": 7.7, "electron_affinity": 3.34}, "gap": 4.36}, "one-shot HSE06": {"top": {"ionisation_energy": 8.45, "electron_affinity": 2.88}, "bottom": {"ionisation_energy": 8.45, "electron_affinity": 2.88}, "gap": 5.57}}}, "r²SCAN+rVV10_structure": {"about": "Coordinations are Hoppe's effective ones, with their weighted bond lengths. An anion's charge is Bader's, with its hydrogens'. A face's anions are those down to 1.2 Å under its outer layer of cations.", "space_group_within_0.05_A": "Pca2_1", "its_cut_leaves_two_like_faces": true, "the_crystal": {"coordination": 6.8, "bond_A": 2.151, "bader_charge_e": 2.68, "anions": ["8 O on 3 cations at 2.12 Å, -1.33 e", "8 O on 4 cations at 2.19 Å, -1.35 e"]}, "layers_of_cations_from_the_top": {"coordination": [5.6, 6.7, 6.8, 6.8, 6.8, 6.8, 6.7, 5.6], "bond_A": [2.095, 2.146, 2.151, 2.151, 2.151, 2.151, 2.146, 2.095], "bader_charge_e": [2.6, 2.66, 2.68, 2.68, 2.68, 2.68, 2.66, 2.6]}, "each_face's_anions_and_any_foreign_ones_inside": {"top": ["2 O on 2 cations at 1.98 Å, -1.22 e", "4 O on 3 cations at 2.13 Å, -1.30 e", "2 O on 4 cations at 2.19 Å, -1.34 e"], "bottom": ["2 O on 2 cations at 1.98 Å, -1.22 e", "4 O on 3 cations at 2.13 Å, -1.30 e", "2 O on 4 cations at 2.19 Å, -1.34 e"]}, "cell_A": [[5.263, 0.0, 0.0], [0.0, 10.068, 0.0], [0.0, 0.0, 35.6]], "fractional_positions": {"O": "0.2895 0.7084 0.8027; 0.7895 0.7916 0.8027; 0.7330 0.5017 0.7522; 0.2329 0.9983 0.7522; 0.2128 0.4874 0.7494; 0.7127 0.0125 0.7494; 0.2012 0.7457 0.7331; 0.7012 0.7542 0.7331; 0.6177 0.2915 0.6994; 0.1177 0.2085 0.6994; 0.2691 0.9775 0.6789; 0.7691 0.5224 0.6789; 0.2432 0.4750 0.6778; 0.7432 0.0250 0.6778; 0.8866 0.7938 0.6599; 0.3867 0.7061 0.6598; 0.3825 0.2095 0.6263; 0.8825 0.2905 0.6263; 0.7479 0.5224 0.6075; 0.2479 0.9776 0.6075; 0.7706 0.0233 0.6068; 0.2705 0.4767 0.6067; 0.1337 0.7099 0.5883; 0.6337 0.7902 0.5883; 0.6331 0.2905 0.5546; 0.1331 0.2095 0.5546; 0.7707 0.5227 0.5360; 0.2707 0.9773 0.5360; 0.2477 0.4774 0.5354; 0.7477 0.0227 0.5354; 0.8853 0.7907 0.5170; 0.3853 0.7093 0.5170; 0.3853 0.2093 0.4830; 0.8853 0.2908 0.4830; 0.7477 0.5227 0.4646; 0.2477 0.9774 0.4646; 0.7707 0.0227 0.4640; 0.2707 0.4774 0.4640; 0.1331 0.7096 0.4454; 0.6330 0.7906 0.4454; 0.6336 0.2903 0.4117; 0.1337 0.2099 0.4117; 0.2705 0.9768 0.3933; 0.7705 0.5234 0.3933; 0.2479 0.4777 0.3925; 0.7479 0.0225 0.3925; 0.8825 0.7906 0.3737; 0.3825 0.7096 0.3737; 0.3867 0.2063 0.3402; 0.8866 0.2940 0.3402; 0.7431 0.5251 0.3222; 0.2431 0.9752 0.3222; 0.7691 0.0226 0.3211; 0.2691 0.4777 0.3211; 0.1177 0.7086 0.3006; 0.6177 0.7917 0.3006; 0.7011 0.2544 0.2670; 0.2012 0.2459 0.2670; 0.7127 0.5127 0.2506; 0.2128 0.9876 0.2506; 0.7329 0.0019 0.2478; 0.2328 0.4985 0.2478; 0.2893 0.2087 0.1973; 0.7892 0.2916 0.1973", "Zr": "0.9777 0.6534 0.7752; 0.4776 0.8466 0.7751; 0.4702 0.5890 0.7169; 0.9702 0.9109 0.7168; 0.9683 0.3900 0.7141; 0.4683 0.1099 0.7141; 0.0412 0.1161 0.6433; 0.5412 0.3839 0.6433; 0.0435 0.6218 0.6422; 0.5435 0.8782 0.6422; 0.9752 0.3852 0.5721; 0.4752 0.1148 0.5721; 0.4755 0.6141 0.5710; 0.9755 0.8859 0.5710; 0.5436 0.3841 0.5005; 0.0436 0.1159 0.5005; 0.0436 0.6159 0.4995; 0.5436 0.8841 0.4995; 0.9755 0.3860 0.4290; 0.4754 0.1142 0.4290; 0.4751 0.6149 0.4279; 0.9752 0.8853 0.4279; 0.0434 0.1220 0.3578; 0.5435 0.3783 0.3578; 0.0412 0.6162 0.3567; 0.5412 0.8840 0.3567; 0.4683 0.6101 0.2859; 0.9683 0.8902 0.2859; 0.4702 0.0892 0.2832; 0.9702 0.4111 0.2832; 0.4775 0.3468 0.2249; 0.9776 0.1536 0.2249"}}, "run_times": ["a crystal's r²SCAN+rVV10 relaxation in VASP, with steps from PET-MAD, 2 runs (12 to 24 atoms): 274 to 554 s each on 16 vCPUs (AMD EPYC).", "a search of the faces with the learned potential PET-MAD, 6 runs (96 atoms): 181 to 761 s each on 16 vCPUs (AMD EPYC, Intel Xeon).", "a film's r²SCAN+rVV10 relaxation in VASP, with steps from PET-MAD, 5 runs (96 atoms): 782 to 1,344 s each on 32 vCPUs (Intel Xeon).", "relaxations with the learned potential PET-MAD, 3 runs (96 atoms): 65 to 194 s each on 8 vCPUs (AMD EPYC).", "a film's single points in VASP, in r²SCAN+rVV10, r²SCAN, PBEsol and the LDA, with Bader's charges by critic2 (96 atoms): 2,010 s on 32 vCPUs (AMD EPYC).", "a film's one-shot HSE06 single point in VASP, after one in r²SCAN+rVV10 (96 atoms): 2,946 s on 32 vCPUs (Intel Xeon).", "a crystal's single points in VASP, in r²SCAN+rVV10, r²SCAN, PBEsol and the LDA, with Bader's charges by critic2 (24 atoms): 323 s on 8 vCPUs (Intel Xeon).", "a crystal's one-shot HSE06 single point in VASP, after one in r²SCAN+rVV10, 2 runs (24 atoms): 269 to 330 s each on 16 vCPUs (AMD EPYC).", "a crystal's single points in VASP, in r²SCAN+rVV10, r²SCAN, PBEsol and the LDA, with Bader's charges by critic2, 2 runs (12 to 24 atoms): 179 to 523 s each on 16 vCPUs (AMD EPYC).", "a crystal's one-shot HSE06 single point in VASP, after one in r²SCAN+rVV10 (12 atoms): 197 s on 8 vCPUs (AMD EPYC)."]}